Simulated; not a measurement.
{"step": "Ru(EtCp)* → Ru(cyclo[C(CH2CH2)CHCHCHCH])* + H*", "abbreviations": {"EtCp": "ethylcyclopentadienyl, C7H9"}, "face": "RuAl(110)", "about": "Part of a network of reactions for the thermal atomic layer deposition of RuAl on itself. The slab was cut from the crystal at rev-vdW-DF2's lattice (a = 2.993 Å), and is 6.3 Å thick, with its lowest 50% of atoms held and Al and Ru outermost. In rev-vdW-DF2 its surface energy is 42% above that of the lowest face that was tried, (100), at chemical potentials midway between those of the film's equilibria with its two neighbouring solids. In rev-vdW-DF2's tests of this slab with Cl, CO and an adatom, a finer k-mesh than the energies' moved an energy of adsorption by up to 0.007 eV (0.4%), a wider cell (where the site was the same) by 0.01 eV (0.6%), and more held layers by 0.05 eV (2.7%), where the percentages are of those energies' mean size. The clean slab has no moment in rev-vdW-DF2, but r²SCAN+rVV10 has a magnetic state that is 1 meV an atom lower, which isn't used.", "method": "Plane-wave PAW DFT in our DFT code. rev-vdW-DF2 made the structures and vibrations, from starts that learned potentials proposed, and r²SCAN+rVV10, optB88-vdW and RPBE are single points on those structures. optB88-vdW is close kin to rev-vdW-DF2, so their agreement shows little, and RPBE has no dispersion, so it binds large fragments too weakly. A star marks what is adsorbed. Each fragment is alone in its cell on a clean face, where a film that grows is crowded and rough. Energies are electronic, with no zero-point energy unless they say so. The slab is Al32Ru32, with its lowest 32 atoms held, in a cell of 1.01 nm² by 25 Å, with a dipole correction. Its k-mesh is 2×2 shifted for structures and 3×3 for energies, which are extrapolated from a Gaussian smearing of 0.2 eV. Each energy had a search for lower electronic states. rev-vdW-DF2's also tested for a magnet, and the other methods have spin only where it found one. Wavenumbers are with the slab held still, so by the reduced mass the stretch of a bond to one of its atoms is too low, by up to about half where that atom is much the lighter. Reactants and products are each at their lowest found, and apart, from runs that aren't among those timed here. Atoms count as bonded within 1.22 times the sum of their covalent radii plus 0.1 Å, and hollows of different stacking aren't told apart.", "search": "The learned potential PET-MAD began 18 scans and 40 guesses with the bonds half made, and refined the lowest, which it also tried at 24 other places. Another learned potential climbed from 32 copies of the lowest tops. DFT tried 3 of the lowest paths, and a lower one may exist. Moves between sites and conformers are taken to be faster than the step. One calculator jumped between all these structures, which is the likely cause of any warning on its trajectory's energy.", "known_errors": ["Against 15 barriers of small molecules on Ru, Rh, Ir and NiAl, derived from measurements (three are those of functionals that match molecular beams, one of them RPBE), the mean absolute error was 0.41 eV (46% of the mean size) in rev-vdW-DF2, 0.50 (55%) in r²SCAN+rVV10, 0.35 (39%) in optB88-vdW and 0.16 (18%) in RPBE. On average rev-vdW-DF2 put the 7 from the gas 0.56 eV (77%) too low, the 5 splittings on the surface 0.29 eV (31%) too low and the 3 recombinations 0.28 eV (22%) too high. In rev-vdW-DF2, 29 differences between them of over 0.2 eV (0.87 on average) were 58% off, and 86% had the right sign. So rev-vdW-DF2 missed our pass mark (0.2 eV and 25%, with differences under 50% off and 85% right in sign). RPBE met it. Trends between faces are barely tested. No measured case had a halogen, a precursor or a large ligand, or was on Mo or a silicide.", "In all 26 whole reactions that were checked against tabulated enthalpies (of metal halides, carbonyls and RuO₄), all four methods put the way from the gaseous precursor to the film too far uphill, by a mean 1.6 to 1.9 eV a molecule (47% to 57% of the mean size). Their spread doesn't show this error, and how it's shared among the steps is unknown.", "A random 162 steps were searched again on PET-MAD alone, about three times as hard and from another seed. In rev-vdW-DF2 its top was over 0.1 eV lower (about 14% of a typical barrier) in 24, and that much higher in 11. Only 10 of the lower ones were converged saddles that lead to the products, and those were at most 0.5 eV lower.", "As a test of the program alone, VASP made r²SCAN+rVV10 single points on the same structures for 1099 steps of smaller fragments without spin. Its barriers differed from our DFT code's by a mean 0.004 eV (0.6% of their mean size), and by at most 0.03."], "outcome": "The top is a saddle that was converged on DFT's forces, with a negative curvature along its mode. DFT relaxations from its two sides gave the structures before and after it. Those could stop at 0.05 eV/Å, so either may be a shelf and no true minimum.", "top_above_the_reactants_eV": {"rev-vdW-DF2": 0.64, "r²SCAN+rVV10": 0.63, "optB88-vdW": 0.75, "RPBE": 0.84, "range": "0.21 eV, 29% of their mean size (0.12 eV without RPBE)"}, "reaction_energy_eV": {"rev-vdW-DF2": 0.04, "r²SCAN+rVV10": -0.17, "optB88-vdW": 0.26, "RPBE": 0.46, "range": "0.63 eV, 271% of their mean size (0.43 eV without RPBE)", "signs": "differ"}, "rates": {"about": "By transition-state theory, at kT/h over the highest in free energy of the top and the two sides, with no tunnelling, diffusion or count of equivalent paths. Where two fragments meet, a constant is per site, and is to be multiplied by both coverages. The adsorbate's atoms vibrate harmonically on a rigid slab, with imaginary modes and those under 50 cm⁻¹ raised to that, which understates the entropy of what is loosely bound.", "°C": [200, 300, 400], "forward": {"rev-vdW-DF2_zero_point_change_to_the_top_eV": -0.14, "rev-vdW-DF2_prefactor_over_the_top_at_300_°C_per_s": "1.2e+12", "log10_rate_constant_per_s": {"rev-vdW-DF2": [6.7, 7.7, 8.4], "r²SCAN+rVV10": [6.9, 7.8, 8.5], "optB88-vdW": [5.6, 6.8, 7.6], "RPBE": [4.6, 5.9, 6.9], "range": [2.3, 1.9, 1.6], "range_without_RPBE": [1.3, 1.0, 0.9]}}, "backward": {"rev-vdW-DF2_zero_point_change_to_the_top_eV": 0.07, "rev-vdW-DF2_prefactor_over_the_top_at_300_°C_per_s": "3.6e+13", "log10_rate_constant_per_s": {"rev-vdW-DF2": [6.4, 7.7, 8.6], "r²SCAN+rVV10": [4.3, 6.0, 7.1], "optB88-vdW": [7.6, 8.7, 9.5], "RPBE": [8.7, 9.6, 10.2], "range": [4.4, 3.6, 3.1], "range_without_RPBE": [3.3, 2.7, 2.4]}}}, "in_rev-vdW-DF2": {"apart": {"Ru(EtCp)*": "Ru to 2 Al and 2 Ru", "Ru(cyclo[C(CH2CH2)CHCHCHCH])*": "Ru to 2 Al and 2 Ru; C to 2 Ru; H to 1 Ru (×2); C to 1 Ru", "H*": "H to 2 Ru"}, "along_the_path": {"before": {"eV_against_the_top_on_the_structures_mesh": -0.64, "parting_C2–H5_Å": 1.12, "bonded": "Ru to 2 Al and 2 Ru"}, "top": {"eV_against_the_top_on_the_structures_mesh": 0.0, "parting_C2–H5_Å": 1.59, "bonded": "Ru to 2 Al and 2 Ru; C to 1 Ru; H to 1 Ru"}, "after": {"eV_against_the_top_on_the_structures_mesh": -0.47, "parting_C2–H5_Å": 2.56, "bonded": "Ru to 2 Al and 2 Ru; C to 1 Ru; H to 1 Al and 2 Ru"}}, "at_the_top": {"bonds_to_the_slab_Å": {"Ru1–Ru(s)": [2.39, 2.41], "Ru1–Al(s)": [2.59, 2.83], "C2–Ru(s)": [2.35], "H5–Ru(s)": [1.68]}, "own_bonds_Å": {"C2–C6": 1.53, "Ru1–C9": 2.28, "C6–C9": 1.5, "Ru1–C10": 2.28, "C9–C10": 1.43, "Ru1–C12": 2.25, "C10–C12": 1.43, "Ru1–C14": 2.26, "C12–C14": 1.43, "Ru1–C16": 2.25, "C9–C16": 1.45, "C14–C16": 1.43}, "bader_charge_e": -0.6, "bader_charges_e": {"Ru1": -0.2, "C2": -0.15, "C6": 0.06, "C9": -0.08, "C10": -0.1, "C12": -0.1, "C14": -0.09, "C16": -0.11}, "work_function_eV": {"clean": 4.91, "with_it": 4.0}, "d_band_centre_of_the_bonded_atoms_when_clean_eV": -0.83, "largest_move_of_a_slab_atom_Å": 0.19, "wavenumbers_cm-1": "961i 55 73 82 101 157 164 188 246 309 325 348 357 415 479 562 563 588 703 776 790 814 839 869 874 893 990 1014 1038 1042 1053 1117 1195 1215 1226 1295 1340 1358 1384 1399 1402 1449 1728 2844 2930 2954 3020 3124 3136 3147 3156", "structure_Å": "Ru1 0.00 0.00 1.71; C2 3.87 -1.10 2.49; H3 4.95 -0.91 2.57; H4 3.68 -2.06 3.00; H5 3.09 -1.82 1.31; C6 3.11 0.03 3.18; H7 3.50 0.08 4.22; H8 3.37 1.00 2.72; C9 1.61 -0.05 3.32; C10 0.76 1.07 3.57; H11 1.08 2.11 3.56; C12 -0.57 0.60 3.80; H13 -1.44 1.22 4.01; C14 -0.54 -0.83 3.74; H15 -1.40 -1.49 3.87; C16 0.79 -1.23 3.42; H17 1.13 -2.25 3.28; Al(s) 1.57 -1.13 -0.01; Al(s) -1.91 1.35 0.11; Ru(s) 0.74 1.43 -0.08; Ru(s) -1.11 -1.19 -0.05; Ru(s) 4.12 -1.16 0.15"}}, "run_times": ["a search for a fragment's poses with the learned potential PET-MAD (81 atoms): 490 s on 16 vCPUs (AMD EPYC).", "a search for a step's saddles with the learned potential PET-MAD (81 atoms): 595 s on 16 vCPUs (Intel Xeon).", "rev-vdW-DF2 search for a saddle and its ends in our DFT code, with the learned potential PET-MAD choosing the steps (81 atoms): 2,759 s on 16 vCPUs (Intel Xeon).", "rev-vdW-DF2 relaxation of a slab in our DFT code (64 atoms): 22 s on 16 vCPUs (AMD EPYC).", "rev-vdW-DF2 single point on a slab in our DFT code, with a search for lower electronic states, 3 runs (64 to 81 atoms): 15 to 615 s each on 16 vCPUs (AMD EPYC, Intel Xeon).", "r²SCAN+rVV10 single point on a slab in our DFT code, with a search for lower electronic states, 2 runs (64 to 81 atoms): 109 to 202 s each on 16 vCPUs (AMD EPYC, Intel Xeon).", "optB88-vdW single point on a slab in our DFT code, with a search for lower electronic states, 2 runs (64 to 81 atoms): 29 to 261 s each on 16 vCPUs (AMD EPYC, Intel Xeon).", "RPBE single point on a slab in our DFT code, with a search for lower electronic states, 2 runs (64 to 81 atoms): 24 to 54 s each on 16 vCPUs (AMD EPYC, Intel Xeon).", "searches for saddles and their ends with a learned potential, and not DFT (81 atoms): 15 s on one shared H100.", "rev-vdW-DF2 force constants of an adsorbate by finite differences in our DFT code, 3 runs (81 atoms): 335 to 638 s each on 16 vCPUs (AMD EPYC)."]}